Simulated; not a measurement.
{"formula": "La4CoZn3", "space_group": "P4/mmm", "property": "Bader charges", "method": {"name": "r²SCAN, with Bader's analysis of the density", "program": "our DFT code", "known_error": "In our tests on over 100 crystals, our DFT code's and VASP's mean charges of an element differed by 0.01 e in the median, and by about 0.3 e at most, in perchlorates, where our DFT code's match a calculation with all the electrons."}, "notes": ["A Bader charge is not an oxidation state: in a salt it's usually smaller, and in an alloy it also counts how the atoms share the space.", "Our own script averages the atoms' charges, and gives any maximum of the density on a bond between two like atoms of a non-metal or metalloid to those atoms.", "Electrons between the atoms, as in an electride, count as an atom's unless the density has a maximum there.", "The remaining notes are on the crystal's structure and ground state.", "r²SCAN puts the magnetic metals Cr, Fe and Co too low in energy beside many of their compounds, so one that has been made can seem unstable, most of all where that element is among its competing phases.", "r²SCAN can give a metal moments that are too large, or that the real one lacks, and can choose the wrong order."], "values": {"mean_charges_e": {"La": 1.12, "Co": -1.23, "Zn": -1.08}, "mean_basin_volumes_Å3": {"La": 25.0, "Co": 24.7, "Zn": 26.7}}, "structure": {"cell": {"a": 3.695, "c": 15.022}, "sites": [["La", "2g", 0, 0, 0.115], ["La", "2g", 0, 0, 0.3732], ["Co", "1c", 0.5, 0.5, 0], ["Zn", "1d", 0.5, 0.5, 0.5], ["Zn", "2h", 0.5, 0.5, 0.2455]], "relaxed_in": "r²SCAN", "starting_structure": "a calculated one from the Alexandria database"}, "ground_state": {"method": "r²SCAN", "program": "our DFT code", "energy_above_hull_meV_per_atom": 34, "magnetic_order": "ferromagnetic"}, "run_times": {"this_property": ["Our DFT code, r²SCAN single point with Bader charges (8 atoms, 484 k-points, spin-polarised): 2.1 min on 4 vCPUs (Intel Xeon)."]}}